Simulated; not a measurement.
{"material": "Mo on AlGaN₂(0001)", "family": "contacts to nitride semiconductors", "design": {"semiconductor": "AlGaN2", "face": "(0001)", "contact": "Mo"}, "name": "Mo on AlGaN₂(0001)", "semiconductor": "AlGaN2", "semiconductor_face": "(0001)", "contact": "Mo", "contact_structure": "bcc", "contact_space_group": "Im-3m", "spin": "none, so any magnetic order is left out", "terminating_element": null, "segregated_element": null, "method": "Periodic cells of alternating semiconductor and contact, each with two interfaces and its own orientation of the contact, which takes the strain. The learned potential PET-MAD chose each cell's endings and arrangement. Our DFT code then relaxed all but the semiconductor's middle in r²SCAN (PAW, 480 eV). A barrier joins r²SCAN's Fermi level to the bulk's HSE06 band edges through the electrostatic potential in that middle, with spin–orbit coupling in the valence edge. It is the named face's, and the interface energy is the mean of that face's and the opposite one's. The interface energy is against the bulk semiconductor and the strained contact, whose strain energy is the learned potential's, at the chemical potentials given, which are in the middle of any range that is left free, and against the pure element for any added atoms. That with no reservoir has each cell at the potentials that favour it least, of those that the two crystals allow with the difference between the two mixed elements held as given. A relaxation has settled once its forces are under 0.12 eV/Å and the next step promises under 0.03 eV, or once they are under 0.35 eV/Å and two steps have gained under 0.03 eV.", "check_against_measurements": {"summary": "This method failed its comparison with measurements on such contacts. Against published electron barriers of 13 contacts on GaN and AlN, it was 1.16 eV off (root mean square), though studies of n-type and p-type layers differ by more than that among themselves. Within one study, the difference between two contacts was 1.00 eV off, which is worse than the 0.42 eV of predicting none. AlGaN₂, BN, most compounds and interface energies are unchecked. That comparison came before the search was made to favour stoichiometric faces, and a rerun of most of its cases was still worse than predicting none. The calculated gaps of GaN and AlN are 3.15 and 5.61 eV, against a measured 3.43 (Liu et al., MRS Proceedings) and 6.02 (Physical Review B 82, 075208, 2010). So these values are this method's, and aren't known to be a real contact's.", "properties": {}}, "notes": ["across this face the ordered alloy is a stack of pure planes, and each face is tried with only three of its four endings, so which parent compound's layer the contact meets, and a surplus of up to a plane, needn't be a preference", "on this polar face the barrier is rough, as the potential's slope in the semiconductor's middle is followed in a straight line to the face", "every interface is clean and at 0 K; the search lets the outer 3 to 4 Å of each crystal mix, which for a reactive metal can take up most or all of the contact, as that may be only 11 Å thick", "the search is short and can miss the lowest arrangement, and the barriers have no image lowering or band bending", "the k-mesh is shifted to leave out the zone's centre, so states at a band's very edge aren't sampled; a negative barrier means that the Fermi level lies in the band, and its size is rough", "VASP supplied the band edges' small steps from the k-mesh to the true extrema, and the spin–orbit shift", "the two mixed elements' chemical potentials differ as the energies of formation of AlN and GaN do, or as nearly as the contact allows", "in choosing the cells, any more or less N than a stoichiometric face has was priced at whichever end of the semiconductor's range of chemical potentials favours it least", "AlGaN₂ is an ordered crystal, which stands for the alloy with equal parts", "the search could add or remove outer atoms, so the element that meets the contact needn't be the one that usually ends this face"], "caution": "Some of these results are doubtful; see the notes after them.", "electron_barrier_eV": 1.55, "hole_barrier_eV": 2.63, "hse06_band_gap_eV": 4.18, "interface_energy_J_per_m2": 2.1, "interface_energy_with_no_reservoir_J_per_m2": 2.39, "values_are": "means over the cells", "cells_without_a_result": 0, "barrier_standard_error_eV": 0.16, "barrier_standard_error_is": "from the 0.27 eV by which such a contact's cells usually scatter", "chemical_potentials_against_the_elements_eV": {"Al": -2.6, "Ga": -0.65, "N": -0.65, "Mo": 0.0}, "cells": [{"contact_face": "(110)", "contact_strains_percent": [1.9, -0.2], "area_angstrom2": 42.8, "formula": "Al20Ga20Mo36N44", "electron_barrier_eV": 1.78, "hole_barrier_eV": 2.4, "interface_energy_J_per_m2": 2.03, "rough_electron_barrier_at_the_opposite_face_eV": 1.11, "k_mesh": [6, 4, 1], "largest_force_eV_per_angstrom": 0.097, "relaxation_settled": true, "thickest_mixed_layer_angstrom": 0.0, "contact_atoms": 36, "contact_atoms_over_3.6_angstrom_from_the_semiconductors": 20, "structure_from_the_learned_potential": {"lattice_angstrom": [[0.0, 5.448, 0.0], [-7.864, -2.724, 0.0], [3.761, -0.478, 34.587]], "species": ["Mo", "Mo", "Mo", "Mo", "Mo", "Mo", "Mo", "Mo", "Mo", "Mo", "Mo", "Mo", "N", "N", "N", "N", "N", "Ga", "Ga", "Ga", "Ga", "Ga", "N", "N", "N", "N", "N", "Al", "Al", "Al", "Al", "Al", "N", "N", "N", "N", "N", "Ga", "Ga", "Ga", "Ga", "Ga", "N", "N", "N", "N", "N", "Al", "Al", "Al", "Al", "Al", "N", "N", "N", "N", "N", "Ga", "Ga", "Ga", "Ga", "Ga", "N", "N", "N", "N", "N", "Al", "Al", "Al", "Al", "Al", "N", "N", "N", "N", "N", "Ga", "Ga", "Ga", "Ga", "Ga", "N", "Al", "N", "N", "N", "N", "Al", "Al", "Al", "Al", "N", "N", "N", "N", "Mo", "Mo", "Mo", "Mo", "Mo", "Mo", "Mo", "Mo", "Mo", "Mo", "Mo", "Mo", "Mo", "Mo", "Mo", "Mo", "Mo", "Mo", "Mo", "Mo", "Mo", "Mo", "Mo", "Mo"], "cartesian_positions_angstrom": [[-1.171, 3.291, -14.707], [-6.41, 1.419, -14.712], [-6.443, -1.305, -14.695], [-3.827, -0.423, -14.664], [-3.783, 2.307, -14.663], [-1.179, 0.552, -14.658], [-2.454, 1.394, -12.557], [-5.22, 0.487, -12.532], [-2.548, 4.217, -12.518], [-5.106, 3.079, -12.521], [-7.743, 2.411, -12.515], [-7.799, -0.18, -12.482], [-1.576, 2.69, -10.74], [-3.118, 0.01, -10.668], [-6.319, 0.016, -10.608], [-4.745, 2.746, -10.44], [-7.852, 2.689, -10.432], [-4.726, -0.88, -9.873], [-1.566, 4.522, -9.864], [-3.159, 1.829, -9.868], [0.002, 1.771, -9.823], [-6.292, 1.797, -9.814], [-3.132, 1.811, -7.932], [-1.586, 4.521, -7.925], [-4.716, -0.887, -7.926], [-0.002, 1.823, -7.905], [-6.289, 1.808, -7.874], [-4.715, 2.731, -7.324], [-0.004, 5.438, -7.312], [-3.146, -0.0, -7.314], [-1.576, 2.72, -7.301], [-6.286, 0.003, -7.293], [-6.292, -0.005, -5.425], [-3.146, 0.002, -5.441], [-4.714, 2.728, -5.446], [-0.007, 0.0, -5.439], [-1.575, 2.724, -5.434], [-7.866, -0.909, -4.746], [-4.716, -0.908, -4.748], [-6.29, 1.819, -4.755], [-1.575, 4.541, -4.748], [-3.148, 1.817, -4.749], [-7.864, -0.908, -2.798], [-4.718, -0.908, -2.798], [-6.291, 1.816, -2.798], [-1.573, 4.54, -2.798], [-3.145, 1.816, -2.798], [-6.291, 0.0, -2.226], [-3.145, 0.0, -2.226], [-4.718, 2.724, -2.226], [0.0, 0.0, -2.226], [-1.573, 2.724, -2.226], [-6.291, 0.0, -0.334], [-3.145, 0.0, -0.334], [-4.718, 2.724, -0.334], [0.0, 0.0, -0.334], [-1.573, 2.724, -0.334], [-7.864, -0.908, 0.334], [-4.718, -0.908, 0.334], [-6.291, 1.816, 0.334], [-1.573, 4.54, 0.334], [-3.145, 1.816, 0.334], [-7.864, -0.908, 2.3], [-4.718, -0.908, 2.3], [-6.291, 1.816, 2.3], [-1.573, 4.54, 2.3], [-3.145, 1.816, 2.3], [-6.291, 0.0, 2.872], [-3.145, 0.0, 2.872], [-4.718, 2.724, 2.872], [0.0, 0.0, 2.872], [-1.573, 2.724, 2.872], [-6.298, -0.013, 4.761], [-3.139, 0.003, 4.8], [-4.705, 2.725, 4.771], [-0.011, -0.004, 4.769], [-1.583, 2.74, 4.784], [-7.882, -0.911, 5.411], [-4.724, -0.905, 5.407], [-6.29, 1.812, 5.366], [-1.565, 4.546, 5.472], [-3.136, 1.82, 5.439], [-6.259, 1.8, 7.31], [-4.74, 2.721, 7.87], [-0.03, 1.812, 7.364], [-4.751, -0.917, 7.399], [-3.144, 1.829, 7.456], [-1.541, 4.568, 7.495], [-6.344, 0.014, 7.906], [-7.758, -2.695, 7.973], [-3.178, -0.008, 7.999], [-1.551, 2.733, 8.048], [-6.698, 0.224, 9.732], [-6.971, 2.94, 9.747], [-3.48, -0.079, 9.842], [-1.473, 2.713, 9.96], [-0.081, 4.263, 10.857], [-7.76, -1.088, 10.953], [-5.203, 0.128, 10.965], [-2.532, 1.178, 11.063], [-5.308, 2.811, 11.034], [-2.845, 3.824, 11.048], [-1.354, 0.051, 13.168], [-6.62, 0.935, 13.16], [-6.577, -1.791, 13.183], [-3.955, 1.877, 13.198], [-1.334, 2.791, 13.26], [-3.973, -0.845, 13.265], [-5.286, 0.032, 15.435], [-2.649, 0.948, 15.421], [-0.038, 1.858, 15.438], [-5.288, 2.757, 15.443], [-2.645, 3.683, 15.435], [-0.019, 4.589, 15.42], [-3.978, -0.863, 17.677], [-1.345, 0.046, 17.67], [-6.598, -1.78, 17.673], [-3.97, 1.863, 17.637], [-1.356, 2.771, 17.655], [-6.597, 0.951, 17.684]]}, "structure_relaxed_in_r2scan": {"lattice_angstrom": [[0.0, 5.448, 0.0], [-7.864, -2.724, 0.0], [3.864, -0.517, 34.538]], "species": ["Mo", "Mo", "Mo", "Mo", "Mo", "Mo", "Mo", "Mo", "Mo", "Mo", "Mo", "Mo", "N", "N", "N", "N", "N", "Ga", "Ga", "Ga", "Ga", "Ga", "N", "N", "N", "N", "N", "Al", "Al", "Al", "Al", "Al", "N", "N", "N", "N", "N", "Ga", "Ga", "Ga", "Ga", "Ga", "N", "N", "N", "N", "N", "Al", "Al", "Al", "Al", "Al", "N", "N", "N", "N", "N", "Ga", "Ga", "Ga", "Ga", "Ga", "N", "N", "N", "N", "N", "Al", "Al", "Al", "Al", "Al", "N", "N", "N", "N", "N", "Ga", "Ga", "Ga", "Ga", "Ga", "N", "Al", "N", "N", "N", "N", "Al", "Al", "Al", "Al", "N", "N", "N", "N", "Mo", "Mo", "Mo", "Mo", "Mo", "Mo", "Mo", "Mo", "Mo", "Mo", "Mo", "Mo", "Mo", "Mo", "Mo", "Mo", "Mo", "Mo", "Mo", "Mo", "Mo", "Mo", "Mo", "Mo"], "cartesian_positions_angstrom": [[-1.264, 3.308, -14.72], [-6.51, 1.444, -14.728], [-6.514, -1.275, -14.749], [-3.907, -0.373, -14.706], [-3.876, 2.339, -14.69], [-1.268, 0.593, -14.689], [-2.533, 1.42, -12.564], [-5.331, 0.491, -12.587], [-2.619, 4.297, -12.589], [-5.142, 3.099, -12.547], [-7.799, 2.467, -12.551], [-7.876, -0.227, -12.518], [-1.575, 2.68, -10.673], [-3.123, 0.008, -10.604], [-6.317, 0.022, -10.567], [-4.75, 2.75, -10.442], [-7.86, 2.701, -10.426], [-4.728, -0.875, -9.88], [-1.573, 4.516, -9.877], [-3.162, 1.826, -9.86], [-0.003, 1.786, -9.825], [-6.301, 1.809, -9.821], [-3.138, 1.815, -7.902], [-1.581, 4.523, -7.903], [-4.717, -0.889, -7.898], [-0.001, 1.82, -7.881], [-6.288, 1.81, -7.854], [-4.718, 2.734, -7.326], [-0.003, 5.438, -7.318], [-3.144, -0.002, -7.321], [-1.575, 2.722, -7.307], [-6.286, 0.003, -7.3], [-6.291, -0.005, -5.414], [-3.144, 0.003, -5.428], [-4.714, 2.727, -5.429], [-0.005, -0.0, -5.426], [-1.574, 2.724, -5.421], [-7.865, -0.91, -4.755], [-4.715, -0.908, -4.757], [-6.29, 1.818, -4.762], [-1.574, 4.541, -4.756], [-3.147, 1.817, -4.757], [-7.864, -0.908, -2.798], [-4.718, -0.908, -2.798], [-6.291, 1.816, -2.798], [-1.573, 4.54, -2.798], [-3.145, 1.816, -2.798], [-6.291, 0.0, -2.226], [-3.145, 0.0, -2.226], [-4.718, 2.724, -2.226], [0.0, 0.0, -2.226], [-1.573, 2.724, -2.226], [-6.291, 0.0, -0.334], [-3.145, 0.0, -0.334], [-4.718, 2.724, -0.334], [0.0, 0.0, -0.334], [-1.573, 2.724, -0.334], [-7.864, -0.908, 0.334], [-4.718, -0.908, 0.334], [-6.291, 1.816, 0.334], [-1.573, 4.54, 0.334], [-3.145, 1.816, 0.334], [-7.864, -0.908, 2.3], [-4.718, -0.908, 2.3], [-6.291, 1.816, 2.3], [-1.573, 4.54, 2.3], [-3.145, 1.816, 2.3], [-6.291, 0.0, 2.872], [-3.145, 0.0, 2.872], [-4.718, 2.724, 2.872], [0.0, 0.0, 2.872], [-1.573, 2.724, 2.872], [-6.294, -0.013, 4.75], [-3.141, 0.005, 4.79], [-4.703, 2.723, 4.748], [-0.006, -0.005, 4.757], [-1.584, 2.738, 4.77], [-7.88, -0.909, 5.408], [-4.726, -0.92, 5.428], [-6.275, 1.814, 5.385], [-1.563, 4.545, 5.47], [-3.146, 1.828, 5.46], [-6.248, 1.807, 7.304], [-4.741, 2.719, 8.046], [-0.031, 1.812, 7.348], [-4.756, -0.924, 7.388], [-3.144, 1.835, 7.44], [-1.54, 4.565, 7.478], [-6.342, 0.02, 7.895], [-7.751, -2.7, 7.954], [-3.183, -0.0, 7.954], [-1.554, 2.726, 8.036], [-6.748, 0.187, 9.715], [-7.027, 2.91, 9.729], [-3.474, -0.036, 9.798], [-1.493, 2.729, 9.96], [-0.13, 4.249, 10.839], [-7.79, -1.121, 10.967], [-5.212, 0.235, 10.847], [-2.506, 1.152, 11.086], [-5.33, 2.774, 10.982], [-2.903, 3.847, 10.949], [-1.347, 0.022, 13.182], [-6.604, 0.922, 13.124], [-6.596, -1.774, 13.187], [-3.957, 1.896, 13.174], [-1.362, 2.792, 13.255], [-3.982, -0.834, 13.199], [-5.277, 0.041, 15.392], [-2.66, 0.947, 15.41], [-0.028, 1.866, 15.407], [-5.286, 2.758, 15.411], [-2.65, 3.675, 15.408], [-0.028, 4.585, 15.396], [-3.97, -0.871, 17.619], [-1.334, 0.045, 17.604], [-6.585, -1.776, 17.612], [-3.97, 1.856, 17.59], [-1.347, 2.761, 17.61], [-6.583, 0.948, 17.622]]}}, {"contact_face": "(211)", "contact_strains_percent": [5.9, -0.2], "area_angstrom2": 25.7, "formula": "Al12Ga11Mo18N24", "electron_barrier_eV": 1.4, "hole_barrier_eV": 2.79, "interface_energy_J_per_m2": 2.08, "rough_electron_barrier_at_the_opposite_face_eV": 2.26, "k_mesh": [6, 6, 1], "largest_force_eV_per_angstrom": 0.061, "relaxation_settled": true, "thickest_mixed_layer_angstrom": 0.9, "contact_atoms": 18, "contact_atoms_over_3.6_angstrom_from_the_semiconductors": 7, "structure_from_the_learned_potential": {"lattice_angstrom": [[0.0, 5.448, 0.0], [-4.718, -2.724, 0.0], [0.523, 1.131, 31.418]], "species": ["Mo", "Mo", "Mo", "Mo", "N", "Ga", "Mo", "N", "N", "N", "Al", "Al", "Al", "N", "N", "N", "Ga", "Ga", "Ga", "N", "N", "N", "Al", "Al", "Al", "N", "N", "N", "Ga", "Ga", "Ga", "N", "N", "N", "Al", "Al", "Al", "N", "N", "N", "Ga", "Ga", "Ga", "N", "N", "Al", "Al", "Al", "N", "N", "N", "Mo", "Ga", "Mo", "Mo", "Mo", "Mo", "Mo", "Mo", "Mo", "Mo", "Mo", "Mo", "Mo", "Mo"], "cartesian_positions_angstrom": [[-2.899, 0.189, -12.269], [-2.888, 2.846, -12.19], [-0.402, 1.878, -11.135], [-0.69, 4.721, -11.066], [-1.73, 3.059, -10.368], [-3.101, 1.116, -9.813], [-3.234, -1.488, -9.546], [-3.138, 1.873, -7.963], [-4.63, -0.924, -7.878], [-1.668, -0.902, -7.881], [-1.504, 2.732, -7.374], [-0.076, -0.007, -7.359], [-3.145, 0.032, -7.209], [-3.149, 0.02, -5.365], [-0.005, -0.013, -5.458], [-1.568, 2.713, -5.466], [-4.73, -0.92, -4.762], [-1.565, 4.526, -4.762], [-3.144, 1.84, -4.752], [-4.718, -0.908, -2.798], [-1.573, 4.54, -2.798], [-3.145, 1.816, -2.798], [-3.145, 0.0, -2.226], [0.0, 0.0, -2.226], [-1.573, 2.724, -2.226], [-3.145, 0.0, -0.334], [0.0, 0.0, -0.334], [-1.573, 2.724, -0.334], [-4.718, -0.908, 0.334], [-1.573, 4.54, 0.334], [-3.145, 1.816, 0.334], [-4.718, -0.908, 2.3], [-1.573, 4.54, 2.3], [-3.145, 1.816, 2.3], [-3.145, 0.0, 2.872], [0.0, 0.0, 2.872], [-1.573, 2.724, 2.872], [-3.15, -0.004, 4.773], [-0.001, 0.011, 4.79], [-1.57, 2.72, 4.773], [-4.719, -0.891, 5.441], [-1.579, 4.534, 5.405], [-3.14, 1.81, 5.406], [-3.142, 1.802, 7.375], [-1.575, 4.526, 7.374], [-4.718, -2.738, 7.873], [-1.631, 2.733, 8.0], [-3.087, 0.01, 7.999], [-4.718, -0.881, 7.472], [-1.868, 2.67, 9.894], [-2.848, -0.054, 9.894], [0.002, 2.465, 10.501], [-0.006, 5.212, 10.376], [-2.34, 4.018, 11.435], [-2.385, 1.295, 11.432], [-0.001, 0.499, 12.845], [0.002, 3.191, 12.86], [-2.382, 2.237, 14.074], [-2.332, -0.486, 14.052], [0.007, 1.328, 15.319], [-0.007, 4.058, 15.349], [-2.351, 3.132, 16.599], [-2.365, 0.402, 16.629], [0.016, 2.212, 17.856], [-0.004, 4.973, 17.882]]}, "structure_relaxed_in_r2scan": {"lattice_angstrom": [[0.0, 5.448, 0.0], [-4.718, -2.724, 0.0], [0.515, 0.978, 31.398]], "species": ["Mo", "Mo", "Mo", "Mo", "N", "Ga", "Mo", "N", "N", "N", "Al", "Al", "Al", "N", "N", "N", "Ga", "Ga", "Ga", "N", "N", "N", "Al", "Al", "Al", "N", "N", "N", "Ga", "Ga", "Ga", "N", "N", "N", "Al", "Al", "Al", "N", "N", "N", "Ga", "Ga", "Ga", "N", "N", "Al", "Al", "Al", "N", "N", "N", "Mo", "Ga", "Mo", "Mo", "Mo", "Mo", "Mo", "Mo", "Mo", "Mo", "Mo", "Mo", "Mo", "Mo"], "cartesian_positions_angstrom": [[-2.9, 0.366, -12.321], [-2.898, 3.015, -12.287], [-0.396, 2.058, -11.131], [-0.698, 4.884, -11.071], [-1.792, 3.204, -10.446], [-3.146, 1.174, -9.844], [-3.299, -1.45, -9.581], [-3.133, 1.832, -7.955], [-4.63, -0.947, -7.868], [-1.656, -0.92, -7.851], [-1.511, 2.712, -7.382], [-0.068, -0.032, -7.356], [-3.133, 0.013, -7.22], [-3.147, 0.009, -5.36], [0.001, -0.025, -5.44], [-1.566, 2.698, -5.452], [-4.725, -0.93, -4.769], [-1.565, 4.515, -4.772], [-3.14, 1.827, -4.754], [-4.718, -0.908, -2.798], [-1.573, 4.54, -2.798], [-3.145, 1.816, -2.798], [-3.145, 0.0, -2.226], [0.0, 0.0, -2.226], [-1.573, 2.724, -2.226], [-3.145, 0.0, -0.334], [0.0, 0.0, -0.334], [-1.573, 2.724, -0.334], [-4.718, -0.908, 0.334], [-1.573, 4.54, 0.334], [-3.145, 1.816, 0.334], [-4.718, -0.908, 2.3], [-1.573, 4.54, 2.3], [-3.145, 1.816, 2.3], [-3.145, 0.0, 2.872], [0.0, 0.0, 2.872], [-1.573, 2.724, 2.872], [-3.151, -0.004, 4.764], [0.0, 0.011, 4.777], [-1.567, 2.72, 4.765], [-4.718, -0.896, 5.454], [-1.576, 4.536, 5.416], [-3.142, 1.811, 5.416], [-3.143, 1.801, 7.365], [-1.576, 4.526, 7.365], [-4.718, -2.753, 7.926], [-1.632, 2.734, 7.998], [-3.086, 0.01, 8.002], [-4.718, -0.889, 7.462], [-1.88, 2.648, 9.892], [-2.844, -0.078, 9.898], [-0.008, 2.448, 10.473], [0.003, 5.167, 10.403], [-2.385, 4.0, 11.433], [-2.349, 1.275, 11.422], [0.004, 0.528, 12.823], [-0.002, 3.229, 12.815], [-2.367, 2.256, 14.032], [-2.342, -0.449, 14.018], [0.023, 1.36, 15.296], [-0.009, 4.078, 15.321], [-2.357, 3.154, 16.558], [-2.35, 0.412, 16.597], [0.005, 2.223, 17.814], [0.007, 4.975, 17.838]]}}, {"contact_face": "(211)", "contact_strains_percent": [5.9, -0.2], "area_angstrom2": 25.7, "formula": "Al12Ga13Mo17N26", "electron_barrier_eV": 1.48, "hole_barrier_eV": 2.7, "interface_energy_J_per_m2": 2.19, "rough_electron_barrier_at_the_opposite_face_eV": 1.93, "k_mesh": [6, 6, 1], "largest_force_eV_per_angstrom": 0.143, "relaxation_settled": true, "thickest_mixed_layer_angstrom": 0.0, "contact_atoms": 17, "contact_atoms_over_3.6_angstrom_from_the_semiconductors": 8, "structure_from_the_learned_potential": {"lattice_angstrom": [[0.0, 5.448, 0.0], [-4.718, -2.724, 0.0], [-1.356, -0.77, 32.522]], "species": ["Mo", "Mo", "Mo", "Mo", "N", "N", "N", "Ga", "Ga", "Ga", "N", "N", "N", "Al", "Al", "Al", "N", "N", "N", "Ga", "Ga", "Ga", "N", "N", "N", "Al", "Al", "Al", "N", "N", "N", "Ga", "Ga", "Ga", "N", "N", "N", "Al", "Al", "Al", "N", "N", "N", "Ga", "Ga", "Ga", "N", "N", "Al", "N", "Al", "Al", "N", "N", "Mo", "Ga", "Mo", "Mo", "Mo", "Mo", "Mo", "Mo", "Mo", "Mo", "Mo", "Mo", "Mo", "Mo"], "cartesian_positions_angstrom": [[-2.604, -0.59, -13.336], [-4.958, -1.96, -13.338], [-2.172, 2.379, -12.355], [-4.575, 0.989, -12.194], [-4.69, 2.66, -10.604], [-3.184, 0.051, -10.605], [-1.528, 2.748, -10.46], [-4.671, -0.981, -9.905], [-1.609, -0.834, -9.904], [-3.169, 1.799, -9.747], [-4.712, -0.924, -7.936], [-1.583, -0.896, -7.935], [-3.145, 1.815, -7.854], [-1.556, 2.733, -7.329], [-3.15, -0.018, -7.303], [-0.017, 0.004, -7.304], [-3.15, -0.004, -5.43], [-0.006, 0.0, -5.43], [-1.568, 2.729, -5.445], [-4.722, -0.908, -4.749], [-1.575, 4.539, -4.749], [-3.143, 1.818, -4.758], [-4.718, -0.908, -2.798], [-1.573, 4.54, -2.798], [-3.145, 1.816, -2.798], [-3.145, 0.0, -2.226], [0.0, 0.0, -2.226], [-1.573, 2.724, -2.226], [-3.145, 0.0, -0.334], [0.0, 0.0, -0.334], [-1.573, 2.724, -0.334], [-4.718, -0.908, 0.334], [-1.573, 4.54, 0.334], [-3.145, 1.816, 0.334], [-4.718, -0.908, 2.3], [-1.573, 4.54, 2.3], [-3.145, 1.816, 2.3], [-3.145, 0.0, 2.872], [0.0, 0.0, 2.872], [-1.573, 2.724, 2.872], [-3.144, 0.005, 4.772], [0.004, 0.0, 4.772], [-1.581, 2.721, 4.788], [-4.71, -0.908, 5.407], [-1.57, 4.55, 5.407], [-3.159, 1.81, 5.439], [-4.701, -0.901, 7.376], [-1.558, -0.896, 7.376], [-1.556, 2.734, 7.875], [-3.164, 1.806, 7.461], [-3.118, -0.05, 8.0], [-0.031, 0.05, 8.001], [-3.014, -0.266, 9.898], [-0.169, 0.25, 9.897], [-4.059, 1.289, 10.518], [-1.686, 2.669, 10.381], [-3.922, -1.368, 11.438], [-1.576, 0.024, 11.436], [-1.073, 3.021, 12.845], [-3.463, 1.64, 12.873], [-0.77, 0.503, 14.072], [-3.102, -0.906, 14.07], [-0.34, 3.445, 15.335], [-2.689, 2.089, 15.348], [-4.689, -1.796, 16.67], [-2.336, -0.423, 16.669], [-4.304, 1.157, 17.817], [-1.917, 2.536, 17.879]]}, "structure_relaxed_in_r2scan": {"lattice_angstrom": [[0.0, 5.448, 0.0], [-4.718, -2.724, 0.0], [-1.564, -0.885, 32.628]], "species": ["Mo", "Mo", "Mo", "Mo", "N", "N", "N", "Ga", "Ga", "Ga", "N", "N", "N", "Al", "Al", "Al", "N", "N", "N", "Ga", "Ga", "Ga", "N", "N", "N", "Al", "Al", "Al", "N", "N", "N", "Ga", "Ga", "Ga", "N", "N", "N", "Al", "Al", "Al", "N", "N", "N", "Ga", "Ga", "Ga", "N", "N", "Al", "N", "Al", "Al", "N", "N", "Mo", "Ga", "Mo", "Mo", "Mo", "Mo", "Mo", "Mo", "Mo", "Mo", "Mo", "Mo", "Mo", "Mo"], "cartesian_positions_angstrom": [[-2.373, -0.514, -13.524], [-4.783, -1.78, -13.51], [-1.983, 2.479, -12.438], [-4.206, 1.195, -12.314], [-4.682, 2.64, -10.544], [-3.201, 0.074, -10.538], [-1.581, 2.719, -10.461], [-4.686, -0.971, -9.93], [-1.611, -0.848, -9.931], [-3.154, 1.813, -9.73], [-4.714, -0.921, -7.921], [-1.584, -0.904, -7.922], [-3.143, 1.821, -7.813], [-1.554, 2.732, -7.325], [-3.149, -0.017, -7.314], [-0.021, 0.005, -7.313], [-3.147, -0.008, -5.418], [-0.007, 0.002, -5.417], [-1.566, 2.728, -5.424], [-4.72, -0.908, -4.757], [-1.573, 4.538, -4.757], [-3.145, 1.816, -4.772], [-4.718, -0.908, -2.798], [-1.573, 4.54, -2.798], [-3.145, 1.816, -2.798], [-3.145, 0.0, -2.226], [0.0, 0.0, -2.226], [-1.573, 2.724, -2.226], [-3.145, 0.0, -0.334], [0.0, 0.0, -0.334], [-1.573, 2.724, -0.334], [-4.718, -0.908, 0.334], [-1.573, 4.54, 0.334], [-3.145, 1.816, 0.334], [-4.718, -0.908, 2.3], [-1.573, 4.54, 2.3], [-3.145, 1.816, 2.3], [-3.145, 0.0, 2.872], [0.0, 0.0, 2.872], [-1.573, 2.724, 2.872], [-3.143, 0.004, 4.762], [0.006, -0.0, 4.762], [-1.581, 2.72, 4.775], [-4.712, -0.907, 5.417], [-1.568, 4.545, 5.418], [-3.156, 1.809, 5.451], [-4.698, -0.898, 7.367], [-1.556, -0.899, 7.367], [-1.545, 2.738, 7.93], [-3.159, 1.811, 7.449], [-3.116, -0.048, 7.996], [-0.029, 0.05, 7.998], [-3.001, -0.265, 9.893], [-0.156, 0.259, 9.897], [-4.068, 1.28, 10.486], [-1.698, 2.648, 10.416], [-3.941, -1.346, 11.426], [-1.557, -0.034, 11.435], [-1.052, 3.024, 12.831], [-3.434, 1.645, 12.832], [-0.734, 0.509, 14.034], [-3.079, -0.889, 14.036], [-0.328, 3.463, 15.308], [-2.677, 2.089, 15.334], [-4.682, -1.79, 16.612], [-2.334, -0.408, 16.604], [-4.326, 1.161, 17.762], [-1.928, 2.546, 17.839]]}}], "notes_on_the_results": {"notes": ["in cell 1 the two interfaces together hold much more N than the semiconductor's formula gives, as the search could add and remove atoms; a real contact with less N to draw on could have another barrier", "the search could add or remove atoms at the chemical potentials given, as if from a reservoir, and the interface energy includes what that gained; had the two crystals been their only source, with pure elements left over or the alloy's proportions shifted, the same cells would give 2.39 J/m², or less if those elements reacted in turn"]}, "run_times": ["structure search with the learned potential PET-MAD, 3 runs (65 to 120 atoms): 332 to 582 s each on 16 vCPUs (AMD EPYC).", "r²SCAN relaxation in our DFT code, 3 runs (65 to 120 atoms): 79 to 362 s each on 16 vCPUs (AMD EPYC, Intel Xeon).", "r²SCAN single point in our DFT code (120 atoms): 429 s on 16 vCPUs (AMD EPYC).", "r²SCAN single point in our DFT code, 2 runs (65 to 68 atoms): 43 to 45 s each on 16 vCPUs (AMD EPYC)."]}